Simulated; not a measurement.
{"formula": "Ca3AsP", "space_group": "P2_1/c", "property": "band gap", "method": {"name": "HSE06, without phonons or spin–orbit coupling, but for the values that name the coupling", "program": "dft", "known_error": "In our tests on 150 semiconductors to which it gave 1 to 4 eV, HSE06 missed the measured gap by 0.3 eV on average, and was up to about 1 eV too narrow in ionic ones."}, "structure": {"cell": {"a": 8.356, "b": 7.879, "c": 8.093, "beta": 98.26}, "sites": [["Ca", "4e", 0.0609, 0.0098, 0.222], ["Ca", "4e", 0.2769, 0.1103, 0.5876], ["Ca", "4e", 0.3758, 0.6962, 0.4969], ["As", "4e", 0.4169, 0.0746, 0.262], ["P", "4e", 0.056, 0.7187, 0.0111]], "relaxed_in": "r²SCAN+rVV10", "starting_structure": "a calculated one from the Alexandria database"}, "values": {"band_gap_eV": 1.47, "gap_type": "direct", "valence_top_at": "Γ", "conduction_bottom_at": "Γ", "least_direct_gap_eV": 1.47, "band_gap_with_spin_orbit_eV": 1.47}, "ground_state": {"method": "r²SCAN+rVV10", "program": "dft", "energy_above_hull_meV_per_atom": 36, "band_gap_eV": 1.24, "magnetic_order": "none"}, "notes_on_the_results": {"notes": ["Spin–orbit coupling doesn't change the gap in r²SCAN on this structure, and so is taken not to change HSE06's."]}, "run_times": {"this_property": ["HSE06 single point with band energies (20 atoms, 36 k-points, bands at 8 k-points): 48 s on 32 vCPUs (AMD EPYC).", "r²SCAN single point (20 atoms, 3×3×3 k-mesh): 14 s on 4 vCPUs (AMD EPYC).", "r²SCAN single point (20 atoms, 90 k-points): 16 s on 16 vCPUs (AMD EPYC).", "r²SCAN single point with band energies, 2 runs (20 atoms, 3×3×3 k-mesh): 10 s (bands at 15 k-points) and 18 s (bands at 53 k-points) on 16 vCPUs (AMD EPYC).", "r²SCAN+SOC single point with band energies (20 atoms, 3×3×3 k-mesh, with a search for the band edges over many further k-points): 34 s on 16 vCPUs (AMD EPYC).", "Together these used 47 vCPU-minutes.", "Of these, the runs added for a study of the band edges with spin–orbit coupling (methods run: r²SCAN, r²SCAN+SOC) used 22 vCPU-minutes.", "A calculation may also rest on runs that weren't added for it."]}}